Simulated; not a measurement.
{"formula": "YNiCu", "space_group": "Pmma", "property": "plasma frequency and Fermi velocity", "method": {"name": "r²SCAN", "program": "The DFT code and BoltzTraP2 26.3.1", "known_error": "In our tests on 28 metals, its plasma frequencies missed the measured ones by 13% in the median and were mostly too high, most of all in the magnets Fe and FeSn, at 1.7 and 2.6 times the measured."}, "notes": ["BoltzTraP2 interpolated the bands from 3900 irreducible k-points. The sums over the Fermi surface are at 300 K, without spin–orbit coupling. The plasma frequency is Drude's, unscreened. All electrons are taken to have one mean free path λ, which isn't calculated. Correlations that make electrons heavier are left out."], "values": {"plasma_frequency_eV": 4.03, "rms_fermi_velocity_1e5_m_per_s": 3.95, "resistivity_times_mean_free_path_1e-16_ohm_m2": 13.6, "lowest_plasma_frequency_eV": 3.44, "highest_plasma_frequency_eV": 4.52, "resistivity_times_mean_free_path_along_best_axis_1e-16_ohm_m2": 10.6, "resistivity_times_mean_free_path_along_worst_axis_1e-16_ohm_m2": 17.0}, "structure": {"cell": {"a": 3.997, "b": 3.683, "c": 7.195}, "sites": [["Y", "2e", 0.25, 0, 0.2338], ["Ni", "2f", 0.25, 0.5, 0.9189], ["Cu", "2f", 0.25, 0.5, 0.5898]], "relaxed_in": "r²SCAN", "starting_structure": "a calculated one from the Alexandria database"}, "ground_state": {"method": "r²SCAN", "program": "dft", "energy_above_hull_meV_per_atom": 24, "magnetic_order": "none"}, "notes_on_the_results": {"notes": ["The plasma frequency is 4.52 eV along a, 4.07 along b and 3.44 along c, with a root mean square of 4.03. On their own k-mesh, these sums have 0.70 states per eV and atom at the Fermi level.", "The resistivity times λ is 10.6 × 10⁻¹⁶ Ω m² along a, 14.6 along b and 17.0 along c, with a harmonic mean of 13.6.", "The remaining notes are on the crystal's structure and ground state.", "The crystal's relaxation began in space group P2/m with 6 atoms in the primitive cell, and ended within 0.03 Å of the higher symmetry of space group Pmma."]}, "run_times": {"this_property": ["r²SCAN single point with band energies (6 atoms, 392 k-points, bands at 198 k-points): 25 s on 4 vCPUs (AMD EPYC).", "r²SCAN single point with band energies, 8 runs (6 atoms, 392 k-points): from 8 s (bands at 320 k-points) to 19 s (bands at 1,300 k-points) on 16 vCPUs (AMD EPYC), summing to 99 s.", "BoltzTraP2, band interpolation and Boltzmann transport, 3 runs (6 atoms, 6 bands): from 7 s (198 irreducible k-points) to 14 s (1,378 irreducible k-points) on 4 vCPUs (Intel Xeon), summing to 29 s.", "BoltzTraP2, band interpolation and Boltzmann transport (6 atoms, 6 bands, 3,900 irreducible k-points): 45 s on 32 vCPUs (Intel Xeon).", "Together these used 54 vCPU-minutes."]}}